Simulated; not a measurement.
{"formula": "Ba2AgWO6", "space_group": "C2/m", "property": "effective masses", "method": {"name": "r²SCAN without spin–orbit coupling or phonons, as the bare bands' conductivity masses, averaged over each edge's carriers at 300 K", "program": "The DFT code and BoltzTraP2 26.3.1", "known_error": "We have no test on magnets, whose masses depend strongly on the functional."}, "notes": ["A carrier's mass is the harmonic mean over directions.", "The distance to the next band is the least at one k-point, among the states within 0.1 eV of the edge.", "The moments are held in their order, which a real crystal may have lost at 300 K. Another order, even of nearly the same energy, can halve or double a heavy mass.", "The remaining notes are on the crystal's structure and ground state.", "r²SCAN can choose the wrong magnetic order, or give one to a crystal that really has none."], "caution": "Some of these results are doubtful; see the notes after them.", "values": {"electron_mass_mₑ": 1.5, "electron_masses_by_direction_mₑ": {"along c": 0.84, "along b": 1.3, "normal to the bc plane": 21}, "electron_density_of_states_mass_mₑ": 5.2, "effective_density_of_conduction_states_at_300_K_per_cm3": 3e+20, "distance_to_the_next_conduction_band_of_its_spin_eV": 2.49, "hole_mass_mₑ": 1.4, "hole_masses_by_direction_mₑ": {"at 2° from c": 1.0, "along b": 1.4, "at 2° from the normal to the bc plane": 2.7}, "hole_density_of_states_mass_mₑ": 4.9, "effective_density_of_valence_states_at_300_K_per_cm3": 2.7e+20, "distance_to_the_next_valence_band_of_its_spin_eV": 0.13}, "structure": {"cell": {"a": 10.542, "b": 5.727, "c": 5.769, "beta": 122.89}, "sites": [["Ag", "2a", 0, 0, 0], ["Ba", "4i", 0.2498, 0, 0.7443], ["W", "2d", 0, 0.5, 0.5], ["O", "4i", 0.2865, 0, 0.2437], ["O", "8j", 0.0236, 0.263, 0.2894]], "relaxed_in": "r²SCAN", "starting_structure": "a calculated one from the Alexandria database"}, "ground_state": {"method": "r²SCAN", "program": "dft", "energy_above_hull_meV_per_atom": 42, "magnetic_order": "antiferromagnetic"}, "notes_on_the_results": {"notes": ["The gap of these bands, 0.57 eV, is well under HSE06's, 1.87, so their edges may be other states than the real ones, or have other shapes.", "The magnetic cell is twice as large as the crystal's primitive cell. That folds the bands, so the next band can be the same one, brought from another wavevector.", "The remaining notes are on the crystal's structure and ground state.", "Without a U, the gap in r²SCAN of a compound with moments on an open d shell can be several times too narrow."]}, "run_times": {"this_property": ["r²SCAN single point with band energies, 7 runs (20 atoms, 147 k-points, spin-polarised): from 24 s (bands at 2 k-points) to 77 s (bands at 278 k-points) on 16 vCPUs (AMD EPYC), summing to 6.3 min.", "BoltzTraP2, band interpolation and Boltzmann transport (20 atoms, 6 bands, 755 irreducible k-points): 28 s on 4 vCPUs (AMD EPYC).", "Together these used 1.7 vCPU-hours."]}}